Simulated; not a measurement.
{"formula": "YMg2Pd9", "space_group": "R-3m", "property": "orbital make-up of the electronic states", "method": {"name": "r²SCAN, with Löwdin's projections of the states", "program": "our DFT code", "known_error": "In our tests on 61 crystals, our DFT code and VASP agreed within 0.05 eV on a centre and 1 point on a share nine times in ten, but another choice of orbitals often changes a share by 10 to 60% of itself, and typically moves a centre by 0.1 eV, or by 0.3 for an early metal's d and 0.7 for a metal's p."}, "notes": ["Our DFT code projects the states on free atoms' orbitals, made orthogonal by Löwdin's method, and our own script averages over energy, so counts and shares are approximate.", "A shell's centre is the mean energy of the middle 80% of its filled states, over all its element's atoms, and its marks are the means around their 10% and 90% points. Its count includes its share of the bonds, so a formally empty shell has one too.", "Energies are from the Fermi level, and states are counted down to −12 eV, or −17 for Y 4d. A shell may have gaps between its marks, so its centre is a mean and needn't be a level. Weight in a distant band can pull a mark far out, and the centre too.", "Densities of states are of both spins, and are converged to about 5%, except beside narrow peaks and in dips. Those at the Fermi level are averaged over about 0.1 eV, so beside a steep edge they take in its tail.", "The rest of the states lies in shells that aren't named, such as most elements' outer s, or in no orbital, as between the atoms. Most metals' empty p shells aren't projected on, so their neighbours' counts and shares take in part of that weight.", "The d shell of Y is wide enough to take in part of the neighbours' states, so its weight in the filled states and at the Fermi level can be too high."], "caution": "The crystal's structure or ground state is in some doubt; see the notes after the results.", "values": {"filled_shells": {"Y 4d": {"electrons_per_atom": 1.7, "centre_eV": -2.64, "lower_mark_eV": -4.6, "upper_mark_eV": -0.5}, "Pd 4d": {"electrons_per_atom": 9.4, "centre_eV": -2.83, "lower_mark_eV": -4.7, "upper_mark_eV": -1.0}}, "states_at_the_fermi_level_per_eV_per_atom": 0.75, "mean_states_per_eV_per_atom_in_ranges_from_the_fermi_level": {"−1.5 to 0 eV": 1.12, "−0.3 to 0 eV": 0.72, "0 to 0.3 eV": 0.59, "0 to 1.5 eV": 0.4}, "shares_at_the_fermi_level_percent": {"Pd 4d": 78, "Y 4d": 5, "the rest": 17}, "states_at_the_fermi_level_per_eV_per_atom_of_its_element": {"Y 4d": 0.43, "Pd 4d": 0.78}}, "structure": {"cell": {"a": 5.223, "c": 26.269}, "sites": [["Y", "3a", 0, 0, 0], ["Mg", "6c", 0, 0, 0.1441], ["Pd", "3b", 0, 0, 0.5], ["Pd", "6c", 0, 0, 0.3335], ["Pd", "18h", 0.1649, 0.8351, 0.247]], "relaxed_in": "r²SCAN", "starting_structure": "a guess, made by putting other elements into a known structure and scaling its cell"}, "ground_state": {"method": "r²SCAN", "program": "our DFT code", "energy_above_hull_meV_per_atom": 141, "magnetic_order": "none"}, "notes_on_the_results": {"notes": ["Within 1.5 eV of the Fermi level the density of states, per eV and atom and averaged over about 0.1 eV, is highest (2.07) at the lower end of that range. Within 1.5 eV of the Fermi level it is lowest (0.29) at +0.60 eV.", "The remaining notes are on the crystal's structure and ground state.", "Another structure of this formula, one from Alexandria in space group P4/mmm, lies 123 meV per atom below the crystal."]}, "run_times": {"this_property": ["Our DFT code, r²SCAN single point with density of states (12 atoms, 8×8×8 k-mesh, 15×15×15 k-mesh for the density of states): 70 s on 16 vCPUs (Intel Xeon)."]}}